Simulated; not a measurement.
{"formula": "SrPbCl4", "space_group": "I4_1/amd", "property": "spin–orbit splittings at the band edges", "method": {"name": "r²SCAN with spin–orbit coupling", "program": "dft", "known_error": "In our tests on 11 semiconductors with no atom heavier than tellurium, r²SCAN's split-off energies were typically 5% under the measured ones (in Carrier and Wei, arXiv:cond-mat/0403409), while its gaps are usually too narrow, and its spin splittings have had only one test against measurement (Sakano et al., arXiv:1205.3005)."}, "notes": ["The bands, and so the gap, were made self-consistent with spin–orbit coupling, with no atom moved.", "The crystal has an inversion, which with time reversal keeps every level twofold, so no band's spins are split.", "The ground state's gap with the coupling is from another run, whose band edges were sought in another way.", "Coordinates of k are in the reciprocal axes of the conventional cell.", "The remaining notes are on the crystal's structure and ground state.", "Without spin–orbit coupling, the gap in r²SCAN+rVV10 of a halide of Tl or Pb is typically about 10% too narrow.", "With spin–orbit coupling a gap in r²SCAN+rVV10 is usually too narrow, so it needn't be nearer the real one than the gap without."], "values": {"r²SCAN_gap_without_the_coupling_eV": 4.45, "r²SCAN_gap_with_the_coupling_eV": 3.69, "valence_top_at": "near k = (0.49, 0.49, 0.49)", "conduction_bottom_at": "Γ", "valence_spin_splitting_meV": 0, "valence_spin_splitting_coefficient_α_eV_Å": 0, "conduction_spin_splitting_meV": 0, "conduction_spin_splitting_coefficient_α_eV_Å": 0}, "structure": {"origin_choice": 2, "cell": {"a": 6.954, "c": 13.906}, "sites": [["Sr", "4a", 0, 0.75, 0.125], ["Pb", "4b", 0, 0.25, 0.375], ["Cl", "16f", 0.2495, 0, 0]], "relaxed_in": "r²SCAN+rVV10", "starting_structure": "a calculated one from the Alexandria database"}, "ground_state": {"method": "r²SCAN+rVV10", "program": "dft", "energy_above_hull_meV_per_atom": 20, "magnetic_order": "none"}, "notes_on_the_results": {"notes": ["Without the coupling, neither edge is a threefold level that lies clear of the other bands, so no split-off energy is given."]}, "run_times": {"this_property": ["r²SCAN single point, 2 runs (12 atoms): 7 s (147 k-points) and 10 s (32 k-points) on 4 vCPUs.", "r²SCAN single point with band energies, 2 runs (12 atoms, 32 k-points): 13 s (bands at 42 k-points) and 23 s (bands at 35 k-points) on 4 vCPUs.", "r²SCAN+SOC single point with band energies (12 atoms, 32 k-points, with a search for the band edges over many further k-points): 11 s on 16 vCPUs (Intel Xeon).", "Together these used 6.5 vCPU-minutes."]}}